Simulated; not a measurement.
{"formula": "Tl4CeBi3S8", "space_group": "R-3m", "property": "magnetic ordering temperature, exchange couplings and magnons", "method": {"name": "r²SCAN+rVV10 fit to collinear orders' energies, with a classical Monte Carlo", "program": "The DFT code and UppASD 6.0.2", "known_error": "Our tests had too few crystals with such spins to give its error."}, "notes": ["These values belong to the calculated collinear order, which may well not be the real one, and another order would have others.", "The couplings are from the energies of collinear orders, with the relaxed crystal held. 6 runs were made, in cells of up to 32 atoms. The k-meshes have 48 to 64 points.", "The Curie–Weiss temperature is much rougher than an ordering temperature, and can have the wrong sign where couplings compete.", "With the same couplings, quantum spins S would have mean-field and Curie–Weiss temperatures (S + 1)/S times as large as these classical ones.", "The remaining notes are on the crystal's structure and ground state.", "r²SCAN leaves the 4f electron of trivalent Ce at the Fermi level, which can make an insulator a metal. A partly filled 4f shell has several states in r²SCAN, and a calculation can end in one that is up to 0.1 eV per atom above the lowest.", "Beside the open 4f shell of trivalent Ce, Eu or Yb, the gap in r²SCAN+rVV10 usually opens at the 4f levels, and was 4 to 8 times too narrow in our tests on five oxides.", "r²SCAN+rVV10 can choose the wrong magnetic order, or give one to a crystal that really has none."], "caution": "Some of these results are doubtful; see the notes after them.", "structure": {"cell": {"a": 8.241, "c": 22.105}, "sites": [["Tl", "3a", 0, 0, 0], ["Tl", "9e", 0.5, 0, 0], ["Ce", "3b", 0, 0, 0.5], ["Bi", "9d", 0.5, 0, 0.5], ["S", "6c", 0, 0, 0.2375], ["S", "18h", 0.167, 0.833, 0.5701]], "relaxed_in": "r²SCAN+rVV10", "starting_structure": "a calculated one from the Alexandria database"}, "values": {"neel_temperature_K": null}, "ground_state": {"method": "r²SCAN+rVV10", "program": "dft", "energy_above_hull_meV_per_atom": 0, "magnetic_order": "antiferromagnetic", "kind_of_order_is_decided_in_this_method": false}, "notes_on_the_results": {"notes": ["The fit is too poor for any of the figures below to be given as a value. Such a misfit comes from couplings of more than two spins, from orbitals that are filled differently in different orders, or from longer couplings than could be fitted.", "They are fitted to E = −Σ J e·e over pairs of unit vectors, so a positive J favours parallel spins. There are 2 couplings, out to 8.8 Å, which take in those of longer bonds. Of the couplings, 1 is too small to tell from none, and taken as none. The fit misses the energies by 0.09 meV per spin, where those energies span 0.50 meV per spin. The spins are Ce 1.0 μB, by the orders' net moments. In this method it is a metal, whose couplings can reach much further than these cells show, so the fit is rougher than an insulator's. Spin–orbit coupling is left out, and the functional describes the f moments of Ce badly, so what follows may be far from the truth.", "The chief couplings in meV, each with the first atom's number of such neighbours and how their spins lie: Ce–Ce −0.10 (6 at 8.24 Å, 67% opposed).", "All of one atom's couplings add up to: Ce +0.20 meV. In such a sum each counts as positive where it favours this order. In the model, parallel spins lie 0.39 meV per spin above this order, with the structure held.", "Cooled in UppASD, the model ends in a spiral or canted state, 0.05 meV per spin below this order. That gain is 33.3% of the cooled state's energy. In that state the Ce–Ce pairs at 8.24 Å that are parallel in this order have a mean cosine of −0.50, and the Ce–Ce pairs at 8.24 Å that are opposed in this order have a mean cosine of −0.50. The gain is under twice what the fit misses its own energies by, so it doesn't show which state is really lower.", "In a classical Monte Carlo (UppASD) the cooled state orders at 0.35 K, against 1.1 K in mean field. That state isn't the collinear order that was calculated. In one direction its order has next to no stiffness, since its layers or chains are hardly coupled or since couplings cancel, and a lone layer or chain of such spins never quite orders. So the Monte Carlo's figure is only an estimate: the temperature at which the order spreads across the finite sample that was simulated, or across one of its layers. Whether and where the real crystal orders would depend on its anisotropy and on quantum fluctuations, which are left out. The Curie–Weiss temperature is −2.3 K.", "The remaining notes are on the crystal's structure and ground state.", "The magnetic order is undecided, since the lowest states are too close to rank with confidence. The spins lie 8.2 Å or more apart and hardly couple, so they would be paramagnetic at all but the lowest temperatures."]}, "run_times": {"this_property": ["r²SCAN+rVV10 single point, 6 runs (32 atoms, spin-polarised): from 23 s (49 k-points) to 66 s (64 k-points) on 16 vCPUs (Intel Xeon), summing to 4.2 min.", "UppASD, classical Heisenberg Monte Carlo temperature scan with the model's ground state (2 spins and 6 couplings per cell, supercells of some thousands of spins): 47 s on 16 vCPUs (AMD EPYC).", "Together these used 80 vCPU-minutes."]}}